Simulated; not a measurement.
{"formula": "Sb2Se", "space_group": "C2/m", "property": "Mössbauer parameters", "of": {"nucleus": "121Sb"}, "method": {"name": "r²SCAN+rVV10", "program": "dft", "known_error": "In our tests its isomer shifts missed 16 measured ones by 0.5 mm/s on average, and its quadrupole couplings missed 83 measured ones of various elements, three of them Sb's, by 10% in the median."}, "notes": ["The parameters are for atoms at rest. Velocities are for the γ ray of 37.13 keV. The coupling is eQVzz, for the ground level's tabulated quadrupole moment Q of −543 mb (Stone, IAEA, INDC(NDS)-0833, 2021). A site's number counts its element's sites in the structure's order.", "The isomer shift is against InSb, from the density at the nucleus by a straight line that is fitted to the measured shifts of 16 sites. In our tests that line put InSb itself at +0.47 mm/s, and not at zero. How well it ranks similar crystals hasn't been tested.", "Spin–orbit coupling is left out, which can move the gradients at and beside Sb. In our tests it moved some heavy elements' by next to nothing, and Bi's in Bi₂Se₃ by over half."], "caution": "The crystal's structure or ground state is in some doubt; see the notes after the results.", "structure": {"cell": {"a": 12.671, "b": 4.177, "c": 7.279, "beta": 121.47}, "sites": [["Sb", "2a", 0, 0, 0], ["Sb", "2d", 0, 0.5, 0.5], ["Sb", "4i", 0.1747, 0, 0.8291], ["Se", "4i", 0.3582, 0, 0.701]], "relaxed_in": "r²SCAN+rVV10", "starting_structure": "a calculated one from the Alexandria database"}, "values": {"sites": {"Sb1": {"isomer_shift_mm_per_s": -4.71, "quadrupole_coupling_mm_per_s": 14.73, "Vzz_1e21_V_per_m2": -33.6, "asymmetry": 0.01, "Vzz_axis": "towards a neighbouring Sb"}, "Sb2": {"isomer_shift_mm_per_s": -3.37, "quadrupole_coupling_mm_per_s": -7.48, "Vzz_1e21_V_per_m2": 17.1, "asymmetry": 0.31, "Vzz_axis": "towards a neighbouring Se"}, "Sb3": {"isomer_shift_mm_per_s": -2.92, "quadrupole_coupling_mm_per_s": -4.5, "Vzz_1e21_V_per_m2": 10.3, "asymmetry": 0.58, "Vzz_axis": "along its bonds to Sb and Se"}}, "mean_isomer_shift_mm_per_s": -3.48}, "ground_state": {"method": "r²SCAN+rVV10", "program": "dft", "energy_above_hull_meV_per_atom": 75, "magnetic_order": "none"}, "notes_on_the_results": {"notes": ["By Löwdin's projections, Sb1's valence shell holds 1.84 s and 2.76 p electrons, of which the p orbital along the axis of Vzz holds 1.12 electrons, and the two across it 0.82 each on average; Sb2's valence shell holds 1.79 s and 3.00 p electrons, of which the p orbital along the axis of Vzz holds 0.88 electrons, and the two across it 1.06 each on average; Sb3's valence shell holds 1.78 s and 3.09 p electrons, of which the p orbital along the axis of Vzz holds 0.97 electrons, and the two across it 1.06 each on average. These counts move charge from anions to cations, so they compare only between sites with like neighbours, and to about 0.03 electron. In our tests such counts followed large changes of a gradient, but not always those of about 10%. In a few test crystals an s electron was worth about −19 mm/s of shift, and a p electron +1.", "The remaining notes are on the crystal's structure and ground state.", "Another structure of this formula, one built by analogy with a form of Sb₂Te, in space group P-3m1, whose strongest bonds, judged by their lengths, form layers, lies 53 meV per atom below the crystal."]}, "run_times": {"this_property": ["r²SCAN+rVV10 single point with electric field gradients, 2 runs (6 atoms): 15 s (1,215 k-points) and 25 s (2,400 k-points) on 16 vCPUs (AMD EPYC).", "r²SCAN+rVV10 single point (6 atoms, 576 k-points): 13 s on 16 vCPUs (AMD EPYC).", "Together these used 14 vCPU-minutes."]}}